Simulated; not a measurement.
{"formula": "Zr5Ge3", "space_group": "P6_3/mcm", "property": "surface energy and work function", "of": {"face": "(1 0 -1 0)", "termination": "Ge, with Zr at 0.38 Å beneath it as cut"}, "method": {"name": "r²SCAN on a slab", "program": "dft", "known_error": "In our r²SCAN tests, work functions were 0.2 eV too low on average and up to 0.7 (37 faces of 16 crystals), and five elements' mean surface energies within 21% of measurement; compounds' are untested."}, "notes": ["The surface stress is rough: in our test on one face of a metal, it went from 0.8 to 1.9 N/m with the mesh and the thickness.", "The cut breaks 26.4 Zr–Ge (2.87 to 2.90 Å) and 17.6 Zr–Zr (3.37 Å) bonds per nm², for the two new faces together.", "The slab is bare and stoichiometric. A learned potential (PET-OMat) chose its cut and starting positions, from which r²SCAN relaxed it. A reconstruction may have been missed, and no other thickness was tried."], "values": {"surface_energy_J_per_m2": 1.82, "work_function_eV": 4.29, "tensile_surface_stress_averaged_over_directions_N_per_m": 3.0, "outer_atoms_move_out_from_slab_middle_A": {"Ge": -0.01}}, "structure": {"cell": {"a": 8.085, "c": 5.613}, "sites": [["Zr", "4d", "1/3", "2/3", 0], ["Zr", "6g", 0.2541, 0, 0.25], ["Ge", "6g", 0.6126, 0, 0.25]], "relaxed_in": "r²SCAN", "starting_structure": "a calculated one from the Materials Project", "slab": {"atoms": 32, "thickness_A": 14.0, "surface_cell": {"a": 5.61, "b": 8.09, "gamma": 90.0}}}, "ground_state": {"method": "r²SCAN", "program": "dft", "energy_above_hull_meV_per_atom": 0, "magnetic_order": "none"}, "run_times": {"this_property": ["The learned potential PET-OMat, first guess at the structure, which DFT may not use (16 atoms): 10 s on 4 vCPUs (AMD EPYC).", "The learned potential PET-OMat, screening and relaxations of candidate slabs, 3 runs (at most 112 atoms): from 45 s (1 face) to 1.8 min (11 faces) on 16 vCPUs, summing to 3.5 min.", "r²SCAN relaxation in a fixed cell, 5 runs (cell with vacuum): from 71 s (32 atoms, 35 k-points, 3 steps) to 9.3 min (48 atoms, 20 k-points, 6 steps) on 16 vCPUs, summing to 27 min.", "r²SCAN single point, 9 runs: from 14 s (16 atoms, 588 k-points) to 3.3 min (48 atoms, 42 k-points, cell with vacuum) on 16 vCPUs (AMD EPYC), summing to 12 min.", "Together these used 11 vCPU-hours.", "These runs were for 5 cuts of its faces together."]}}